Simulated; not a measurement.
{"series": "2 H at the O vacancy of amorphous SiO₂ in a stack of amorphous Al₂O₃ on amorphous SiO₂, by its depth at interface 1, amorphous Al₂O₃ under amorphous SiO₂", "what_changes": "its depth, and with it the local bonds and strain, which differ from site to site", "about": "These values are gathered from the members' own records, and the series may have further members that aren't given here. A pair of members is compared in the methods that have both. The methods disagree on it if two put it in opposite orders, each by more than any stated margin, and it's otherwise too close to tell if one is within that margin. Signs are counted likewise. A percentage is null where the mean size is within the margin. Agreement between methods doesn't show that they're right.", "quantities": [{"quantity": "the binding energy against the free atoms or radicals, in eV, with the Fermi level at mid-gap in amorphous Al₂O₃", "methods_and_checks": ["Plane-wave PAW DFT, with waves that fade out about a cutoff of 510 eV and end at 561, the one k-point (¼, ¼, ¼) and 0.01 eV of Gaussian smearing. The meta-GGA r²SCAN and the screened hybrid HSE06 each relaxed all the atoms, at a fixed lattice. The learned potential PET-MAD proposed the forms. Each defect is in its lowest held charge, and a group such as OH is whole unless a note says otherwise. A layer's band edges are calculated apart, in the same functional on a k-mesh, and lined up by the potential at its inner atoms. They are the bulk material's, and lack a thin layer's confinement, though a monolayer's are those of the lone sheet. A crystal's have r²SCAN's shift from spin–orbit coupling, which nothing else has, and a glass's lie in the tails of its bands. Against 10 measured activation energies of H₂'s reaction with dangling bonds and of the H's loss, with zero-point terms, HSE06 was 0.35 eV off on average (16% of their size). That missed our marks, but beat predicting no change between like cases. The others' mean misses were: HISS 0.36 eV (17%), r²SCAN 0.39 eV (18%). At the Si and Ge of a channel, its barriers counted from H₂ in the gas were on average 0.33 eV too low (21%), and its energies to free an H atom 0.48 eV too high (18%). Some of the measured barriers count from H₂ dissolved in the oxide, which could move that first error by 0.1 eV (6%) either way. Those are all in Si, SiGe, SiC or SiO₂, and no other material's, passivant's or step's energy was checked. r²SCAN's anharmonic X–H stretches were on average 2.6% from 12 measured ones, some of them on free surfaces. That failed our check, as it did no better between like cases than predicting no change. Against 10 measured levels of dangling bonds at Si and SiC under SiO₂, HSE06 was 0.58 eV off on average (28% of the gap). That failed our check, as it did no better between like cases than predicting no change. On Si its +1/0 levels were on average 0.31 eV too low (28%), and its 0/−1 levels 0.13 eV too high (12%). On SiC those of a C adatom over a second-layer C, which may not be the measured centre, were 2.01 eV too high (62%). Against 46 measured levels of main-group defects in bulk crystals, placed in the middle of such stacks' channels, HSE06 gave a value for 43, and was 0.13 eV off on average (7% of the gap). That missed our marks, but beat predicting no change between like cases. Against 24 measured levels of transition metals placed likewise, HSE06 was 0.18 eV off on average (13% of the gap). That passed our check. Against 9 measured levels in insulators, which are less surely assigned, HSE06 gave a value for 7, and was 0.54 eV off on average (8% of the insulator's calculated gap), mostly too low. That missed our marks, but beat predicting no change between like cases. Against 36 measured valence offsets at insulators, HSE06 was 0.73 eV off on average (36% of their size), mostly too low. That missed our marks, but beat predicting no change between like cases. HSE06's isotropic hyperfine couplings were a median of 22% from 9 measured ones. That missed our marks, but beat predicting no change between like cases."], "members": [{"member": "at a depth of -0.6 Å (O128, which was bonded to one Al and one Si)", "note": "At mid-gap HSE06 has the charge 0 when bare, and +2 with the passivant. In HSE06's charge +4 the passivant has left the vacancy's neighbours, and bonds only to O70 and O175. That charge's energies and levels are those of the open vacancy with the passivant beside it. Bare: In charge +2 and +1 the atoms ended in different forms in HSE06 and r²SCAN, so part of their difference is one of structure. With the passivant: In HSE06's charge +4, +2 and +1 the stack has rebonded well beyond the defect, and an atom over 5 Å away has moved by over 1 Å. Its energy and levels include that rearrangement. With the passivant: In HSE06 the far atoms' potential fits the model of charge +4 poorly, so its correction is less sure.", "HISS": 5.9, "r²SCAN": 5.13}, {"member": "at a depth of 0.5 Å (O196, which was bonded to one Al and one Si)", "note": "At mid-gap HSE06 has the charge 0 when bare, and +2 with the passivant. In HSE06's charge +4 the passivant has left the vacancy's neighbours, and bonds only to O171 and O206. That charge's energies and levels are those of the open vacancy with the passivant beside it. In HSE06's charge +1 the added atoms are a molecule, H₂, with no bond to the stack. So they don't passivate it, and their binding energy is that molecule's own bond, less the cost of its place there. With the passivant: In r²SCAN charge +1 lies 0.52 eV lower, by its relaxation alone, once the defect has moved to a site nearby, which isn't counted here. With the passivant: In HSE06 these atoms have left their sites in the clean stack, by up to 1.7 Å: in charge +4, Al6; in charge +2, O218. The energies and levels of such a charge include that rearrangement. With the passivant: In charge −2 the atoms ended in different forms in HSE06 and r²SCAN, so part of their difference is one of structure. With the passivant: In HSE06's charge +4 and −1 the stack has rebonded well beyond the defect, and an atom over 5 Å away has moved by over 1 Å. Its energy and levels include that rearrangement. With the passivant: In HSE06 the far atoms' potential fits the model of charge +4 poorly, so its correction is less sure.", "HSE06": 5.09, "HISS": 5.41, "r²SCAN": 5.16}, {"member": "at a depth of 1.7 Å (O124, which was bonded to two Si)", "note": "At mid-gap HSE06 has the charge 0 when bare, and +2 with the passivant. In HSE06's charge +4 the passivant has left the vacancy's neighbours, and bonds only to O121 and O171. That charge's energies and levels are those of the open vacancy with the passivant beside it. With the passivant: In HSE06's charge +4 the stack has rebonded well beyond the defect, and an atom over 5 Å away has moved by over 1 Å. Its energy and levels include that rearrangement. With the passivant: In HSE06 the far atoms' potential fits the model of charge +4 poorly, so its correction is less sure.", "HSE06": 5.86, "HISS": 5.98, "r²SCAN": 5.24}, {"member": "at a depth of 5.9 Å (O211, which was bonded to two Si)", "note": "In HSE06's charge +4 the passivant has left the vacancy's neighbours, and bonds only to O124 and O215. That charge's energies and levels are those of the open vacancy with the passivant beside it. In HSE06's charge +3 the passivant has left the vacancy's neighbours, and bonds only to O222 and O78. That charge's energies and levels are those of the open vacancy with the passivant beside it. With the passivant: In HSE06 these atoms have left their sites in the clean stack, by up to 2.0 Å: in charge +4, Si146, Si158 and O222; in charge +3, Si158 and O222; in charge 0, Si146. The energies and levels of such a charge include that rearrangement.", "HSE06": 7.59, "HISS": 7.86, "r²SCAN": 7.72}]}, {"quantity": "the energy that passivation takes up, in eV, with atoms exchanged with their elements and the Fermi level at mid-gap in amorphous Al₂O₃", "methods_and_checks": ["Plane-wave PAW DFT, with waves that fade out about a cutoff of 510 eV and end at 561, the one k-point (¼, ¼, ¼) and 0.01 eV of Gaussian smearing. The meta-GGA r²SCAN and the screened hybrid HSE06 each relaxed all the atoms, at a fixed lattice. The learned potential PET-MAD proposed the forms. Each defect is in its lowest held charge, and a group such as OH is whole unless a note says otherwise. A layer's band edges are calculated apart, in the same functional on a k-mesh, and lined up by the potential at its inner atoms. They are the bulk material's, and lack a thin layer's confinement, though a monolayer's are those of the lone sheet. A crystal's have r²SCAN's shift from spin–orbit coupling, which nothing else has, and a glass's lie in the tails of its bands. Against 10 measured activation energies of H₂'s reaction with dangling bonds and of the H's loss, with zero-point terms, HSE06 was 0.35 eV off on average (16% of their size). That missed our marks, but beat predicting no change between like cases. The others' mean misses were: HISS 0.36 eV (17%), r²SCAN 0.39 eV (18%). At the Si and Ge of a channel, its barriers counted from H₂ in the gas were on average 0.33 eV too low (21%), and its energies to free an H atom 0.48 eV too high (18%). Some of the measured barriers count from H₂ dissolved in the oxide, which could move that first error by 0.1 eV (6%) either way. Those are all in Si, SiGe, SiC or SiO₂, and no other material's, passivant's or step's energy was checked. r²SCAN's anharmonic X–H stretches were on average 2.6% from 12 measured ones, some of them on free surfaces. That failed our check, as it did no better between like cases than predicting no change. Against 10 measured levels of dangling bonds at Si and SiC under SiO₂, HSE06 was 0.58 eV off on average (28% of the gap). That failed our check, as it did no better between like cases than predicting no change. On Si its +1/0 levels were on average 0.31 eV too low (28%), and its 0/−1 levels 0.13 eV too high (12%). On SiC those of a C adatom over a second-layer C, which may not be the measured centre, were 2.01 eV too high (62%). Against 46 measured levels of main-group defects in bulk crystals, placed in the middle of such stacks' channels, HSE06 gave a value for 43, and was 0.13 eV off on average (7% of the gap). That missed our marks, but beat predicting no change between like cases. Against 24 measured levels of transition metals placed likewise, HSE06 was 0.18 eV off on average (13% of the gap). That passed our check. Against 9 measured levels in insulators, which are less surely assigned, HSE06 gave a value for 7, and was 0.54 eV off on average (8% of the insulator's calculated gap), mostly too low. That missed our marks, but beat predicting no change between like cases. Against 36 measured valence offsets at insulators, HSE06 was 0.73 eV off on average (36% of their size), mostly too low. That missed our marks, but beat predicting no change between like cases. HSE06's isotropic hyperfine couplings were a median of 22% from 9 measured ones. That missed our marks, but beat predicting no change between like cases."], "members": [{"member": "at a depth of -0.6 Å (O128, which was bonded to one Al and one Si)", "note": "At mid-gap HSE06 has the charge 0 when bare, and +2 with the passivant. In HSE06's charge +4 the passivant has left the vacancy's neighbours, and bonds only to O70 and O175. That charge's energies and levels are those of the open vacancy with the passivant beside it. Bare: In charge +2 and +1 the atoms ended in different forms in HSE06 and r²SCAN, so part of their difference is one of structure. With the passivant: In HSE06's charge +4, +2 and +1 the stack has rebonded well beyond the defect, and an atom over 5 Å away has moved by over 1 Å. Its energy and levels include that rearrangement. With the passivant: In HSE06 the far atoms' potential fits the model of charge +4 poorly, so its correction is less sure.", "r²SCAN": -0.46}, {"member": "at a depth of 0.5 Å (O196, which was bonded to one Al and one Si)", "note": "At mid-gap HSE06 has the charge 0 when bare, and +2 with the passivant. In HSE06's charge +4 the passivant has left the vacancy's neighbours, and bonds only to O171 and O206. That charge's energies and levels are those of the open vacancy with the passivant beside it. In HSE06's charge +1 the added atoms are a molecule, H₂, with no bond to the stack. So they don't passivate it, and their binding energy is that molecule's own bond, less the cost of its place there. With the passivant: In r²SCAN charge +1 lies 0.52 eV lower, by its relaxation alone, once the defect has moved to a site nearby, which isn't counted here. With the passivant: In HSE06 these atoms have left their sites in the clean stack, by up to 1.7 Å: in charge +4, Al6; in charge +2, O218. The energies and levels of such a charge include that rearrangement. With the passivant: In charge −2 the atoms ended in different forms in HSE06 and r²SCAN, so part of their difference is one of structure. With the passivant: In HSE06's charge +4 and −1 the stack has rebonded well beyond the defect, and an atom over 5 Å away has moved by over 1 Å. Its energy and levels include that rearrangement. With the passivant: In HSE06 the far atoms' potential fits the model of charge +4 poorly, so its correction is less sure."}, {"member": "at a depth of 1.7 Å (O124, which was bonded to two Si)", "note": "At mid-gap HSE06 has the charge 0 when bare, and +2 with the passivant. In HSE06's charge +4 the passivant has left the vacancy's neighbours, and bonds only to O121 and O171. That charge's energies and levels are those of the open vacancy with the passivant beside it. With the passivant: In HSE06's charge +4 the stack has rebonded well beyond the defect, and an atom over 5 Å away has moved by over 1 Å. Its energy and levels include that rearrangement. With the passivant: In HSE06 the far atoms' potential fits the model of charge +4 poorly, so its correction is less sure."}, {"member": "at a depth of 5.9 Å (O211, which was bonded to two Si)", "note": "In HSE06's charge +4 the passivant has left the vacancy's neighbours, and bonds only to O124 and O215. That charge's energies and levels are those of the open vacancy with the passivant beside it. In HSE06's charge +3 the passivant has left the vacancy's neighbours, and bonds only to O222 and O78. That charge's energies and levels are those of the open vacancy with the passivant beside it. With the passivant: In HSE06 these atoms have left their sites in the clean stack, by up to 2.0 Å: in charge +4, Si146, Si158 and O222; in charge +3, Si158 and O222; in charge 0, Si146. The energies and levels of such a charge include that rearrangement.", "HSE06": -3.06, "HISS": -3.33, "r²SCAN": -3.05}]}, {"quantity": "the level +4/+2 with the passivant, in eV over the valence edge of amorphous Al₂O₃", "methods_and_checks": ["Plane-wave PAW DFT, with waves that fade out about a cutoff of 510 eV and end at 561, the one k-point (¼, ¼, ¼) and 0.01 eV of Gaussian smearing. The meta-GGA r²SCAN and the screened hybrid HSE06 each relaxed all the atoms, at a fixed lattice. The learned potential PET-MAD proposed the forms. Each defect is in its lowest held charge, and a group such as OH is whole unless a note says otherwise. A layer's band edges are calculated apart, in the same functional on a k-mesh, and lined up by the potential at its inner atoms. They are the bulk material's, and lack a thin layer's confinement, though a monolayer's are those of the lone sheet. A crystal's have r²SCAN's shift from spin–orbit coupling, which nothing else has, and a glass's lie in the tails of its bands. Against 10 measured activation energies of H₂'s reaction with dangling bonds and of the H's loss, with zero-point terms, HSE06 was 0.35 eV off on average (16% of their size). That missed our marks, but beat predicting no change between like cases. The others' mean misses were: HISS 0.36 eV (17%), r²SCAN 0.39 eV (18%). At the Si and Ge of a channel, its barriers counted from H₂ in the gas were on average 0.33 eV too low (21%), and its energies to free an H atom 0.48 eV too high (18%). Some of the measured barriers count from H₂ dissolved in the oxide, which could move that first error by 0.1 eV (6%) either way. Those are all in Si, SiGe, SiC or SiO₂, and no other material's, passivant's or step's energy was checked. r²SCAN's anharmonic X–H stretches were on average 2.6% from 12 measured ones, some of them on free surfaces. That failed our check, as it did no better between like cases than predicting no change. Against 10 measured levels of dangling bonds at Si and SiC under SiO₂, HSE06 was 0.58 eV off on average (28% of the gap). That failed our check, as it did no better between like cases than predicting no change. On Si its +1/0 levels were on average 0.31 eV too low (28%), and its 0/−1 levels 0.13 eV too high (12%). On SiC those of a C adatom over a second-layer C, which may not be the measured centre, were 2.01 eV too high (62%). Against 46 measured levels of main-group defects in bulk crystals, placed in the middle of such stacks' channels, HSE06 gave a value for 43, and was 0.13 eV off on average (7% of the gap). That missed our marks, but beat predicting no change between like cases. Against 24 measured levels of transition metals placed likewise, HSE06 was 0.18 eV off on average (13% of the gap). That passed our check. Against 9 measured levels in insulators, which are less surely assigned, HSE06 gave a value for 7, and was 0.54 eV off on average (8% of the insulator's calculated gap), mostly too low. That missed our marks, but beat predicting no change between like cases. Against 36 measured valence offsets at insulators, HSE06 was 0.73 eV off on average (36% of their size), mostly too low. That missed our marks, but beat predicting no change between like cases. HSE06's isotropic hyperfine couplings were a median of 22% from 9 measured ones. That missed our marks, but beat predicting no change between like cases."], "members": [{"member": "at a depth of -0.6 Å (O128, which was bonded to one Al and one Si)", "note": "In HSE06's charge +4 the passivant has left the vacancy's neighbours, and bonds only to O70 and O175. That charge's energies and levels are those of the open vacancy with the passivant beside it. Bare: In charge +2 and +1 the atoms ended in different forms in HSE06 and r²SCAN, so part of their difference is one of structure. With the passivant: In HSE06's charge +4, +2 and +1 the stack has rebonded well beyond the defect, and an atom over 5 Å away has moved by over 1 Å. Its energy and levels include that rearrangement. With the passivant: In HSE06 the far atoms' potential fits the model of charge +4 poorly, so its correction is less sure.", "HSE06": 1.34, "HISS": 1.89, "TASK": 0.84, "r²SCAN": 0.54}, {"member": "at a depth of 0.5 Å (O196, which was bonded to one Al and one Si)", "note": "In HSE06's charge +4 the passivant has left the vacancy's neighbours, and bonds only to O171 and O206. That charge's energies and levels are those of the open vacancy with the passivant beside it. In HSE06's charge +1 the added atoms are a molecule, H₂, with no bond to the stack. So they don't passivate it, and their binding energy is that molecule's own bond, less the cost of its place there. With the passivant: In r²SCAN charge +1 lies 0.52 eV lower, by its relaxation alone, once the defect has moved to a site nearby, which isn't counted here. With the passivant: In HSE06 these atoms have left their sites in the clean stack, by up to 1.7 Å: in charge +4, Al6; in charge +2, O218. The energies and levels of such a charge include that rearrangement. With the passivant: In charge −2 the atoms ended in different forms in HSE06 and r²SCAN, so part of their difference is one of structure. With the passivant: In HSE06's charge +4 and −1 the stack has rebonded well beyond the defect, and an atom over 5 Å away has moved by over 1 Å. Its energy and levels include that rearrangement. With the passivant: In HSE06 the far atoms' potential fits the model of charge +4 poorly, so its correction is less sure.", "HSE06": 1.8, "HISS": 2.45, "TASK": 0.76, "r²SCAN": 0.76}, {"member": "at a depth of 1.7 Å (O124, which was bonded to two Si)", "note": "In HSE06's charge +4 the passivant has left the vacancy's neighbours, and bonds only to O121 and O171. That charge's energies and levels are those of the open vacancy with the passivant beside it. With the passivant: In HSE06's charge +4 the stack has rebonded well beyond the defect, and an atom over 5 Å away has moved by over 1 Å. Its energy and levels include that rearrangement. With the passivant: In HSE06 the far atoms' potential fits the model of charge +4 poorly, so its correction is less sure.", "HSE06": 1.64, "HISS": 2.2, "TASK": 0.71, "r²SCAN": 0.69}, {"member": "at a depth of 5.9 Å (O211, which was bonded to two Si)", "note": "In HSE06's charge +4 the passivant has left the vacancy's neighbours, and bonds only to O124 and O215. That charge's energies and levels are those of the open vacancy with the passivant beside it. In HSE06's charge +3 the passivant has left the vacancy's neighbours, and bonds only to O222 and O78. That charge's energies and levels are those of the open vacancy with the passivant beside it. With the passivant: In HSE06 these atoms have left their sites in the clean stack, by up to 2.0 Å: in charge +4, Si146, Si158 and O222; in charge +3, Si158 and O222; in charge 0, Si146. The energies and levels of such a charge include that rearrangement.", "HSE06": 0.6, "HISS": 1.19, "r²SCAN": -0.29}]}, {"quantity": "the level +2/+1 with the passivant, in eV over the valence edge of amorphous Al₂O₃", "methods_and_checks": ["Plane-wave PAW DFT, with waves that fade out about a cutoff of 510 eV and end at 561, the one k-point (¼, ¼, ¼) and 0.01 eV of Gaussian smearing. The meta-GGA r²SCAN and the screened hybrid HSE06 each relaxed all the atoms, at a fixed lattice. The learned potential PET-MAD proposed the forms. Each defect is in its lowest held charge, and a group such as OH is whole unless a note says otherwise. A layer's band edges are calculated apart, in the same functional on a k-mesh, and lined up by the potential at its inner atoms. They are the bulk material's, and lack a thin layer's confinement, though a monolayer's are those of the lone sheet. A crystal's have r²SCAN's shift from spin–orbit coupling, which nothing else has, and a glass's lie in the tails of its bands. Against 10 measured activation energies of H₂'s reaction with dangling bonds and of the H's loss, with zero-point terms, HSE06 was 0.35 eV off on average (16% of their size). That missed our marks, but beat predicting no change between like cases. The others' mean misses were: HISS 0.36 eV (17%), r²SCAN 0.39 eV (18%). At the Si and Ge of a channel, its barriers counted from H₂ in the gas were on average 0.33 eV too low (21%), and its energies to free an H atom 0.48 eV too high (18%). Some of the measured barriers count from H₂ dissolved in the oxide, which could move that first error by 0.1 eV (6%) either way. Those are all in Si, SiGe, SiC or SiO₂, and no other material's, passivant's or step's energy was checked. r²SCAN's anharmonic X–H stretches were on average 2.6% from 12 measured ones, some of them on free surfaces. That failed our check, as it did no better between like cases than predicting no change. Against 10 measured levels of dangling bonds at Si and SiC under SiO₂, HSE06 was 0.58 eV off on average (28% of the gap). That failed our check, as it did no better between like cases than predicting no change. On Si its +1/0 levels were on average 0.31 eV too low (28%), and its 0/−1 levels 0.13 eV too high (12%). On SiC those of a C adatom over a second-layer C, which may not be the measured centre, were 2.01 eV too high (62%). Against 46 measured levels of main-group defects in bulk crystals, placed in the middle of such stacks' channels, HSE06 gave a value for 43, and was 0.13 eV off on average (7% of the gap). That missed our marks, but beat predicting no change between like cases. Against 24 measured levels of transition metals placed likewise, HSE06 was 0.18 eV off on average (13% of the gap). That passed our check. Against 9 measured levels in insulators, which are less surely assigned, HSE06 gave a value for 7, and was 0.54 eV off on average (8% of the insulator's calculated gap), mostly too low. That missed our marks, but beat predicting no change between like cases. Against 36 measured valence offsets at insulators, HSE06 was 0.73 eV off on average (36% of their size), mostly too low. That missed our marks, but beat predicting no change between like cases. HSE06's isotropic hyperfine couplings were a median of 22% from 9 measured ones. That missed our marks, but beat predicting no change between like cases."], "members": [{"member": "at a depth of -0.6 Å (O128, which was bonded to one Al and one Si)", "note": "In HSE06 these two charges are never the lowest together. In HSE06's charge +4 the passivant has left the vacancy's neighbours, and bonds only to O70 and O175. That charge's energies and levels are those of the open vacancy with the passivant beside it. Bare: In charge +2 and +1 the atoms ended in different forms in HSE06 and r²SCAN, so part of their difference is one of structure. With the passivant: In HSE06's charge +4, +2 and +1 the stack has rebonded well beyond the defect, and an atom over 5 Å away has moved by over 1 Å. Its energy and levels include that rearrangement. With the passivant: In HSE06 the far atoms' potential fits the model of charge +4 poorly, so its correction is less sure.", "HSE06": 4.77, "HISS": 5.57, "TASK": 4.29, "r²SCAN": 3.78}, {"member": "at a depth of 0.5 Å (O196, which was bonded to one Al and one Si)", "note": "In HSE06 these two charges are never the lowest together. In HSE06's charge +4 the passivant has left the vacancy's neighbours, and bonds only to O171 and O206. That charge's energies and levels are those of the open vacancy with the passivant beside it. In HSE06's charge +1 the added atoms are a molecule, H₂, with no bond to the stack. So they don't passivate it, and their binding energy is that molecule's own bond, less the cost of its place there. With the passivant: In r²SCAN charge +1 lies 0.52 eV lower, by its relaxation alone, once the defect has moved to a site nearby, which isn't counted here. With the passivant: In HSE06 these atoms have left their sites in the clean stack, by up to 1.7 Å: in charge +4, Al6; in charge +2, O218. The energies and levels of such a charge include that rearrangement. With the passivant: In charge −2 the atoms ended in different forms in HSE06 and r²SCAN, so part of their difference is one of structure. With the passivant: In HSE06's charge +4 and −1 the stack has rebonded well beyond the defect, and an atom over 5 Å away has moved by over 1 Å. Its energy and levels include that rearrangement. With the passivant: In HSE06 the far atoms' potential fits the model of charge +4 poorly, so its correction is less sure.", "HSE06": 4.67, "HISS": 5.35, "TASK": 3.91, "r²SCAN": 3.7}, {"member": "at a depth of 1.7 Å (O124, which was bonded to two Si)", "note": "In HSE06 these two charges are never the lowest together. In HSE06's charge +4 the passivant has left the vacancy's neighbours, and bonds only to O121 and O171. That charge's energies and levels are those of the open vacancy with the passivant beside it. With the passivant: In HSE06's charge +4 the stack has rebonded well beyond the defect, and an atom over 5 Å away has moved by over 1 Å. Its energy and levels include that rearrangement. With the passivant: In HSE06 the far atoms' potential fits the model of charge +4 poorly, so its correction is less sure.", "HSE06": 5.55, "HISS": 6.37, "TASK": 5.42, "r²SCAN": 4.5}, {"member": "at a depth of 5.9 Å (O211, which was bonded to two Si)", "note": "In HSE06 these two charges are never the lowest together. In HSE06's charge +4 the passivant has left the vacancy's neighbours, and bonds only to O124 and O215. That charge's energies and levels are those of the open vacancy with the passivant beside it. In HSE06's charge +3 the passivant has left the vacancy's neighbours, and bonds only to O222 and O78. That charge's energies and levels are those of the open vacancy with the passivant beside it. With the passivant: In HSE06 these atoms have left their sites in the clean stack, by up to 2.0 Å: in charge +4, Si146, Si158 and O222; in charge +3, Si158 and O222; in charge 0, Si146. The energies and levels of such a charge include that rearrangement.", "HSE06": 2.53, "HISS": 3.15, "TASK": 1.89, "r²SCAN": 1.66}], "agreement": {"margin": 0.05, "HISS against HSE06": {"on_each_member's_sign": {"agree": 4, "disagree": 0}, "on_each_pair's_order": {"agree": 6, "disagree": 0}, "mean_difference": 0.73, "mean_absolute_difference_as_percent_of_the_mean_size": 16.7, "mean_absolute_difference_in_changes_between_members_as_percent_of_their_mean_size": 7.9}, "TASK against HSE06": {"on_each_member's_sign": {"agree": 4, "disagree": 0}, "on_each_pair's_order": {"agree": 6, "disagree": 0}, "mean_difference": -0.502, "mean_absolute_difference_as_percent_of_the_mean_size": 11.5, "mean_absolute_difference_in_changes_between_members_as_percent_of_their_mean_size": 22.4}, "r²SCAN against HSE06": {"on_each_member's_sign": {"agree": 4, "disagree": 0}, "on_each_pair's_order": {"agree": 6, "disagree": 0}, "mean_difference": -0.97, "mean_absolute_difference_as_percent_of_the_mean_size": 22.1, "mean_absolute_difference_in_changes_between_members_as_percent_of_their_mean_size": 6.1}}}, {"quantity": "the level +2/0 with the passivant, in eV over the valence edge of amorphous Al₂O₃", "methods_and_checks": ["Plane-wave PAW DFT, with waves that fade out about a cutoff of 510 eV and end at 561, the one k-point (¼, ¼, ¼) and 0.01 eV of Gaussian smearing. The meta-GGA r²SCAN and the screened hybrid HSE06 each relaxed all the atoms, at a fixed lattice. The learned potential PET-MAD proposed the forms. Each defect is in its lowest held charge, and a group such as OH is whole unless a note says otherwise. A layer's band edges are calculated apart, in the same functional on a k-mesh, and lined up by the potential at its inner atoms. They are the bulk material's, and lack a thin layer's confinement, though a monolayer's are those of the lone sheet. A crystal's have r²SCAN's shift from spin–orbit coupling, which nothing else has, and a glass's lie in the tails of its bands. Against 10 measured activation energies of H₂'s reaction with dangling bonds and of the H's loss, with zero-point terms, HSE06 was 0.35 eV off on average (16% of their size). That missed our marks, but beat predicting no change between like cases. The others' mean misses were: HISS 0.36 eV (17%), r²SCAN 0.39 eV (18%). At the Si and Ge of a channel, its barriers counted from H₂ in the gas were on average 0.33 eV too low (21%), and its energies to free an H atom 0.48 eV too high (18%). Some of the measured barriers count from H₂ dissolved in the oxide, which could move that first error by 0.1 eV (6%) either way. Those are all in Si, SiGe, SiC or SiO₂, and no other material's, passivant's or step's energy was checked. r²SCAN's anharmonic X–H stretches were on average 2.6% from 12 measured ones, some of them on free surfaces. That failed our check, as it did no better between like cases than predicting no change. Against 10 measured levels of dangling bonds at Si and SiC under SiO₂, HSE06 was 0.58 eV off on average (28% of the gap). That failed our check, as it did no better between like cases than predicting no change. On Si its +1/0 levels were on average 0.31 eV too low (28%), and its 0/−1 levels 0.13 eV too high (12%). On SiC those of a C adatom over a second-layer C, which may not be the measured centre, were 2.01 eV too high (62%). Against 46 measured levels of main-group defects in bulk crystals, placed in the middle of such stacks' channels, HSE06 gave a value for 43, and was 0.13 eV off on average (7% of the gap). That missed our marks, but beat predicting no change between like cases. Against 24 measured levels of transition metals placed likewise, HSE06 was 0.18 eV off on average (13% of the gap). That passed our check. Against 9 measured levels in insulators, which are less surely assigned, HSE06 gave a value for 7, and was 0.54 eV off on average (8% of the insulator's calculated gap), mostly too low. That missed our marks, but beat predicting no change between like cases. Against 36 measured valence offsets at insulators, HSE06 was 0.73 eV off on average (36% of their size), mostly too low. That missed our marks, but beat predicting no change between like cases. HSE06's isotropic hyperfine couplings were a median of 22% from 9 measured ones. That missed our marks, but beat predicting no change between like cases."], "members": [{"member": "at a depth of -0.6 Å (O128, which was bonded to one Al and one Si)", "note": "In HSE06's charge +4 the passivant has left the vacancy's neighbours, and bonds only to O70 and O175. That charge's energies and levels are those of the open vacancy with the passivant beside it. Bare: In charge +2 and +1 the atoms ended in different forms in HSE06 and r²SCAN, so part of their difference is one of structure. With the passivant: In HSE06's charge +4, +2 and +1 the stack has rebonded well beyond the defect, and an atom over 5 Å away has moved by over 1 Å. Its energy and levels include that rearrangement. With the passivant: In HSE06 the far atoms' potential fits the model of charge +4 poorly, so its correction is less sure.", "HSE06": 3.08, "HISS": 3.8, "TASK": 2.16, "r²SCAN": 2.08}, {"member": "at a depth of 0.5 Å (O196, which was bonded to one Al and one Si)", "note": "In HSE06's charge +4 the passivant has left the vacancy's neighbours, and bonds only to O171 and O206. That charge's energies and levels are those of the open vacancy with the passivant beside it. In HSE06's charge +1 the added atoms are a molecule, H₂, with no bond to the stack. So they don't passivate it, and their binding energy is that molecule's own bond, less the cost of its place there. With the passivant: In r²SCAN charge +1 lies 0.52 eV lower, by its relaxation alone, once the defect has moved to a site nearby, which isn't counted here. With the passivant: In HSE06 these atoms have left their sites in the clean stack, by up to 1.7 Å: in charge +4, Al6; in charge +2, O218. The energies and levels of such a charge include that rearrangement. With the passivant: In charge −2 the atoms ended in different forms in HSE06 and r²SCAN, so part of their difference is one of structure. With the passivant: In HSE06's charge +4 and −1 the stack has rebonded well beyond the defect, and an atom over 5 Å away has moved by over 1 Å. Its energy and levels include that rearrangement. With the passivant: In HSE06 the far atoms' potential fits the model of charge +4 poorly, so its correction is less sure.", "HSE06": 2.79, "HISS": 3.41, "TASK": 2.07, "r²SCAN": 1.93}, {"member": "at a depth of 1.7 Å (O124, which was bonded to two Si)", "note": "In HSE06's charge +4 the passivant has left the vacancy's neighbours, and bonds only to O121 and O171. That charge's energies and levels are those of the open vacancy with the passivant beside it. With the passivant: In HSE06's charge +4 the stack has rebonded well beyond the defect, and an atom over 5 Å away has moved by over 1 Å. Its energy and levels include that rearrangement. With the passivant: In HSE06 the far atoms' potential fits the model of charge +4 poorly, so its correction is less sure.", "HSE06": 3.73, "HISS": 4.4, "TASK": 3.23, "r²SCAN": 2.79}, {"member": "at a depth of 5.9 Å (O211, which was bonded to two Si)", "note": "In HSE06's charge +4 the passivant has left the vacancy's neighbours, and bonds only to O124 and O215. That charge's energies and levels are those of the open vacancy with the passivant beside it. In HSE06's charge +3 the passivant has left the vacancy's neighbours, and bonds only to O222 and O78. That charge's energies and levels are those of the open vacancy with the passivant beside it. With the passivant: In HSE06 these atoms have left their sites in the clean stack, by up to 2.0 Å: in charge +4, Si146, Si158 and O222; in charge +3, Si158 and O222; in charge 0, Si146. The energies and levels of such a charge include that rearrangement.", "HSE06": 1.35, "HISS": 1.92, "r²SCAN": 0.48}]}, {"quantity": "the level +1/0 with the passivant, in eV over the valence edge of amorphous Al₂O₃", "methods_and_checks": ["Plane-wave PAW DFT, with waves that fade out about a cutoff of 510 eV and end at 561, the one k-point (¼, ¼, ¼) and 0.01 eV of Gaussian smearing. The meta-GGA r²SCAN and the screened hybrid HSE06 each relaxed all the atoms, at a fixed lattice. The learned potential PET-MAD proposed the forms. Each defect is in its lowest held charge, and a group such as OH is whole unless a note says otherwise. A layer's band edges are calculated apart, in the same functional on a k-mesh, and lined up by the potential at its inner atoms. They are the bulk material's, and lack a thin layer's confinement, though a monolayer's are those of the lone sheet. A crystal's have r²SCAN's shift from spin–orbit coupling, which nothing else has, and a glass's lie in the tails of its bands. Against 10 measured activation energies of H₂'s reaction with dangling bonds and of the H's loss, with zero-point terms, HSE06 was 0.35 eV off on average (16% of their size). That missed our marks, but beat predicting no change between like cases. The others' mean misses were: HISS 0.36 eV (17%), r²SCAN 0.39 eV (18%). At the Si and Ge of a channel, its barriers counted from H₂ in the gas were on average 0.33 eV too low (21%), and its energies to free an H atom 0.48 eV too high (18%). Some of the measured barriers count from H₂ dissolved in the oxide, which could move that first error by 0.1 eV (6%) either way. Those are all in Si, SiGe, SiC or SiO₂, and no other material's, passivant's or step's energy was checked. r²SCAN's anharmonic X–H stretches were on average 2.6% from 12 measured ones, some of them on free surfaces. That failed our check, as it did no better between like cases than predicting no change. Against 10 measured levels of dangling bonds at Si and SiC under SiO₂, HSE06 was 0.58 eV off on average (28% of the gap). That failed our check, as it did no better between like cases than predicting no change. On Si its +1/0 levels were on average 0.31 eV too low (28%), and its 0/−1 levels 0.13 eV too high (12%). On SiC those of a C adatom over a second-layer C, which may not be the measured centre, were 2.01 eV too high (62%). Against 46 measured levels of main-group defects in bulk crystals, placed in the middle of such stacks' channels, HSE06 gave a value for 43, and was 0.13 eV off on average (7% of the gap). That missed our marks, but beat predicting no change between like cases. Against 24 measured levels of transition metals placed likewise, HSE06 was 0.18 eV off on average (13% of the gap). That passed our check. Against 9 measured levels in insulators, which are less surely assigned, HSE06 gave a value for 7, and was 0.54 eV off on average (8% of the insulator's calculated gap), mostly too low. That missed our marks, but beat predicting no change between like cases. Against 36 measured valence offsets at insulators, HSE06 was 0.73 eV off on average (36% of their size), mostly too low. That missed our marks, but beat predicting no change between like cases. HSE06's isotropic hyperfine couplings were a median of 22% from 9 measured ones. That missed our marks, but beat predicting no change between like cases."], "members": [{"member": "at a depth of -0.6 Å (O128, which was bonded to one Al and one Si)", "note": "In HSE06 these two charges are never the lowest together. In HSE06's charge +4 the passivant has left the vacancy's neighbours, and bonds only to O70 and O175. That charge's energies and levels are those of the open vacancy with the passivant beside it. Bare: In charge +2 and +1 the atoms ended in different forms in HSE06 and r²SCAN, so part of their difference is one of structure. With the passivant: In HSE06's charge +4, +2 and +1 the stack has rebonded well beyond the defect, and an atom over 5 Å away has moved by over 1 Å. Its energy and levels include that rearrangement. With the passivant: In HSE06 the far atoms' potential fits the model of charge +4 poorly, so its correction is less sure.", "HISS": 2.03, "TASK": 0.03, "r²SCAN": 0.39}, {"member": "at a depth of 0.5 Å (O196, which was bonded to one Al and one Si)", "note": "In HSE06 these two charges are never the lowest together. In HSE06's charge +4 the passivant has left the vacancy's neighbours, and bonds only to O171 and O206. That charge's energies and levels are those of the open vacancy with the passivant beside it. In HSE06's charge +1 the added atoms are a molecule, H₂, with no bond to the stack. So they don't passivate it, and their binding energy is that molecule's own bond, less the cost of its place there. With the passivant: In r²SCAN charge +1 lies 0.52 eV lower, by its relaxation alone, once the defect has moved to a site nearby, which isn't counted here. With the passivant: In HSE06 these atoms have left their sites in the clean stack, by up to 1.7 Å: in charge +4, Al6; in charge +2, O218. The energies and levels of such a charge include that rearrangement. With the passivant: In charge −2 the atoms ended in different forms in HSE06 and r²SCAN, so part of their difference is one of structure. With the passivant: In HSE06's charge +4 and −1 the stack has rebonded well beyond the defect, and an atom over 5 Å away has moved by over 1 Å. Its energy and levels include that rearrangement. With the passivant: In HSE06 the far atoms' potential fits the model of charge +4 poorly, so its correction is less sure.", "HSE06": 0.9, "HISS": 1.48, "TASK": 0.23, "r²SCAN": 0.16}, {"member": "at a depth of 1.7 Å (O124, which was bonded to two Si)", "note": "In HSE06 these two charges are never the lowest together. In HSE06's charge +4 the passivant has left the vacancy's neighbours, and bonds only to O121 and O171. That charge's energies and levels are those of the open vacancy with the passivant beside it. With the passivant: In HSE06's charge +4 the stack has rebonded well beyond the defect, and an atom over 5 Å away has moved by over 1 Å. Its energy and levels include that rearrangement. With the passivant: In HSE06 the far atoms' potential fits the model of charge +4 poorly, so its correction is less sure.", "HSE06": 1.91, "HISS": 2.43, "TASK": 1.04, "r²SCAN": 1.07}, {"member": "at a depth of 5.9 Å (O211, which was bonded to two Si)", "note": "In HSE06 these two charges are never the lowest together. In HSE06's charge +4 the passivant has left the vacancy's neighbours, and bonds only to O124 and O215. That charge's energies and levels are those of the open vacancy with the passivant beside it. In HSE06's charge +3 the passivant has left the vacancy's neighbours, and bonds only to O222 and O78. That charge's energies and levels are those of the open vacancy with the passivant beside it. With the passivant: In HSE06 these atoms have left their sites in the clean stack, by up to 2.0 Å: in charge +4, Si146, Si158 and O222; in charge +3, Si158 and O222; in charge 0, Si146. The energies and levels of such a charge include that rearrangement.", "HSE06": 0.16, "HISS": 0.69, "TASK": -0.76, "r²SCAN": -0.69}]}]}